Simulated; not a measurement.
{"material": "amorphous C₄₂H₂₉Si₂₉ at 2.034 g/cm³", "nominal_atomic_percent": {"C": 42.0, "H": 29.0, "Si": 29.0}, "how_its_cells_were_made": "Learned potentials (NEPs) cooled 6 melts of about 124 atoms (starting temperature 3400 to 3900 K) at 7.4 to 8.4 K/ps, at the stated density. Of several coolings of each, the amorphous one of lowest energy was annealed by the learned potential PET-MAD. The amorphous ones were 6 from the NEP fitted to PBEsol. VASP, in r²SCAN+rVV10 without spin, then relaxed each glass's atoms at 0 K. Springs hindered gas molecules from forming while it was hot. The density is an input. So fast a quench leaves far more dangling bonds than a real film has, and the composition may really crystallise or unmix.", "cells": 6, "density": {"method": "It's an input.", "g_per_cm3": 2.03}, "pressure": {"method": "The static pressure at that density, in r²SCAN+rVV10 by our DFT code.", "known_error": "It was within 1.5 GPa of VASP's in 19 films. It depends on the quench, and isn't a prediction of a deposited film's stress.", "gpa": -3.2}, "thermal_conductivity": {"method": "Calculated by the harmonic theory of Allen and Feldman, in r²SCAN+rVV10 without spin, by our plane-wave PAW DFT code. That relaxed each cell's atoms again at its volume, to 0.003 eV/Å, and found its force constants by perturbation theory, at 500 eV and the k-point (¼, ¼, ¼). They were interpolated to 4×4×4 wavevectors, with the long-ranged forces of the Born charges. Those forces are left out in cells 2, 3, 4 and 6, where the filled and empty levels at that k-point, which may be a defect's, lie within 0.5 eV, and the levels there are smeared by 0.05 eV. A mode's diffusivity sums its couplings to the others by the heat flux, and we gave that sum's delta function a Gaussian's standard deviation of 1.8 meV, which is four spacings of the lower half of the modes. The modes have Bose–Einstein statistics, and the structure is frozen at every temperature. Anharmonicity, the long free paths of sound waves, any electrons' heat and a film's interfaces are left out.", "known_error": "It failed its check, and can read far too low. For 17 films of silicon nitride, silicon and carbon at room temperature, it gave a median 0.7 of the measured value, and 0.4 to 1.0 for eight in ten. It told them apart no better than one constant does. Hydrogenated silicon came out at a third of the measured value, and a bulk diamond-like carbon at under a tenth. Three carbon films read 0.8 to 1.5 at room temperature, and 0.4 to 0.9 at 100 K.", "numerical_tests": "In tests on ten networks' cells, more k-points moved the value at 300 K by 1% or less, and the Born charges' forces by up to 3%. Twice the atoms raised silicon's by 11%. VASP's force constants, with our own sum, agreed within about 1% in one cell.", "cautions": ["Some of these results are doubtful; see the notes after them."], "at_300_k_w_per_m_k": 0.776, "its_standard_error_over_the_cells": 0.01, "by_cell_at_300_k_w_per_m_k": {"1": 0.8, "2": 0.744, "3": 0.754, "4": 0.79, "5": 0.807, "6": 0.761}, "thermal_diffusivity_at_300_k_mm2_per_s": 0.439, "by_temperature_w_per_m_k": {"100 K": 0.331, "150 K": 0.501, "200 K": 0.625, "250 K": 0.713, "300 K": 0.776, "400 K": 0.857, "500 K": 0.903, "600 K": 0.932}, "notes_on_the_results": {"cautions": ["In every cell, halving or doubling the Gaussian changes the value at 100 K by 14 to 21%."]}}, "minimum_thermal_conductivity": {"method": "Cahill and Pohl's formula, for comparison, with the speeds of sound from Voigt's averages of VASP's r²SCAN+rVV10 elastic constants. For those a learned potential proposed how the ions follow a strain.", "known_error": "For 17 films, the value at 300 K was a median 0.75 of the measured one, and 0.55 to 1.5 for eight in ten. It told them apart no better than one constant does.", "longitudinal_and_transverse_speeds_km_per_s": [8.6, 5.36], "at_300_k_w_per_m_k": 1.5, "at_high_temperature_w_per_m_k": 2.2}, "thermodynamics": {"method": "Our harmonic sums over the same r²SCAN+rVV10 modes of our DFT code, at constant volume.", "known_error": "They weren't checked against measurements. They leave out anharmonicity, expansion, the glass transition and the configurational entropy.", "heat_capacity_j_per_g_k": {"100 K": 0.196, "150 K": 0.376, "200 K": 0.557, "250 K": 0.724, "300 K": 0.87, "400 K": 1.09, "500 K": 1.25, "600 K": 1.36}, "vibrational_entropy_at_300_k_j_per_k_and_mole_of_atoms": 8.41, "zero_point_energy_mev_per_atom": 160.0}, "vibrations": {"method": "Our sums over the same harmonic r²SCAN+rVV10 modes and Allen–Feldman diffusivities of our DFT code, with the cells pooled. A participation ratio is 1 where all atoms share a mode's energy equally.", "known_error": "They weren't checked against measurements. In four cells of various glasses, VASP's wavenumbers agreed within about 5 cm⁻¹ (root mean square). So small a cell describes the lowest band poorly, and overstates a localised mode's participation ratio.", "columns": ["per cent of the modes", "their mean diffusivity in mm²/s", "per cent of the conductivity at 300 K", "their mean participation ratio at Γ", "per cent of the infrared intensity at Γ, by the Born charges of cells 1 and 5"], "by_wavenumber_per_cm": {"0 to 200": [6.3, 1.127, 33.4, 0.3, 0.2], "200 to 400": [19.7, 0.551, 44.6, 0.34, 2.3], "400 to 600": [15.8, 0.285, 14.3, 0.29, 8.2], "600 to 800": [20.8, 0.14, 6.0, 0.23, 52.9], "800 to 1000": [17.2, 0.072, 1.6, 0.11, 27.2], "1000 to 1200": [5.6, 0.018, 0.1, 0.04, 3.7], "1200 to 1400": [3.1, 0.005, 0.0, 0.03, 0.5], "1400 to 1600": [1.8, 0.001, 0.0, 0.02, 0.3], "2000 to 2200": [0.9, 0.001, 0.0, 0.01, 2.3], "2200 to 2400": [0.2, 0.0, 0.0, 0.01, 0.2], "2800 to 3000": [3.0, 0.001, 0.0, 0.01, 0.5], "3000 to 3200": [5.6, 0.001, 0.0, 0.02, 1.7]}}, "run_times": ["r²SCAN+rVV10 relaxation, perturbation theory with a field and Allen–Feldman sums in our DFT code, 2 runs (124 to 125 atoms): 764 to 766 s each on 16 vCPUs (AMD EPYC).", "r²SCAN+rVV10 relaxation, perturbation theory and Allen–Feldman sums in our DFT code, 4 runs (124 atoms): 547 to 1,058 s each on 16 vCPUs (AMD EPYC)."]}